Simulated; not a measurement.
{"material": "amorphous Si₀.₈Dy₀.₂O₁.₉ on 4H-SiC", "family": "amorphous insulators on GaN and silicon carbide", "design": {"channel": "4H-SiC", "host": "Si", "guest": "Dy", "share": 0.2, "nitrogen": 0}, "what": "one cell of amorphous Si₀.₈Dy₀.₂O₁.₉", "formula": "Dy8O76Si32", "method": "Quenched from the melt with the learned potential PET-MAD, which also gave the vibrations, and relaxed with its cell in r²SCAN (our DFT code). The gap with vibrations is from one snapshot, so its difference from the gap at rest is noisy. A gap is at Γ. It passes over one filled level for every 20 anions, and up to as many empty ones that are spread over fewer than ten atoms. The optical permittivity is from r²SCAN in VASP.", "check_against_measurements": {"summary": "Barriers for holes were compared with 18 photoemission values from three groups, mostly of simple oxides on GaN. A change of insulator within one group's values was 0.63 eV off, against 1.03 eV for predicting no change, but among the metal oxides alone it was hardly better than predicting no change. Barriers for electrons failed the same check (1.6 eV off, no better than no change), and oxynitrides, the interface's own dipole and the other properties are unchecked.", "properties": {"barrier for holes": {"bar": "missed, with an error in a change of 0.63 eV, where 0.5 was allowed and predicting no change gives 1.03", "least_change_taken_as_resolved": "0.65 eV"}}, "failed": {"barrier for electrons": "an error in a change of 1.63 eV, against a bar of 0.50 and 1.60 for predicting no change"}}, "known_limit": "Against 12 measured cases on GaN and SiC, ten of this method's conduction edges were within about 0.8 eV, as often high as low. MgO's was about 3 eV too low, and that of an oxide of Al and Ti 1.5 eV too high. So a change in the barrier for electrons between insulators was no better than predicting none. Where our DFT code holds a lanthanide's 4f shell in the core, it uses pslibrary's PAW files with an added f projector. That projector was set by agreement with VASP, so a repeat in VASP isn't wholly independent.", "caveats": ["The learned potential treated Dy as Y. DFT has Dy with its 4f shell in the core, so the edges leave out any 4f levels.", "By our own rule, a cell is partly crystallised if its cations' strongest Bragg peak is over half a perfect crystal's. Glassy ones have 0.15 to 0.4 of it, and some lie between.", "The hybrid's gaps of these glasses can miss those of real films by about 2 eV either way. Silica's is 9.9 eV against a measured 8.9 (Afanas'ev and Stesmans, 2000), and MgO's barriers on GaN are 2.3 eV for holes and 0.1 for electrons, against a measured 1.2 and 2.8 (Supardan and colleagues, 2019)."], "quench_ps": 13.8, "partly_crystallised": false, "density_g_cm3": 3.205, "optical_permittivity_zz": 2.349, "gap_ev": {"r2scan": 4.84, "hse06": 5.956, "dielectric_dependent_pbe0": 8.466, "dielectric_dependent_pbe0_with_vibrations": 8.19}, "cations": {"Dy": {"anions_around": 6.0, "median_bond_angstrom": 2.295}, "Si": {"anions_around": 4.0, "median_bond_angstrom": 1.622}}, "largest_force_left_ev_angstrom": 0.029, "structure_from_learned_potential": {"lattice_angstrom": [[12.142, 0.0, 0.0], [0.0, 12.142, 0.0], [0.0, 0.0, 12.142]], "sites_fractional": [["O", 0.0875, 0.1654, 0.0562], ["O", 0.3761, 0.124, 0.3587], ["O", 0.5112, 0.9747, 0.0884], ["O", 0.0843, 0.5664, 0.9902], ["O", 0.6897, 0.1532, 0.32], ["O", 0.9733, 0.0806, 0.4239], ["O", 0.9327, 0.9852, 0.6584], ["Si", 0.6359, 0.7034, 0.4703], ["O", 0.3995, 0.5402, 0.6642], ["O", 0.7836, 0.7466, 0.7493], ["O", 0.4336, 0.3162, 0.9195], ["O", 0.5757, 0.801, 0.2012], ["O", 0.2279, 0.3918, 0.9555], ["O", 0.2289, 0.7731, 0.7677], ["Si", 0.2065, 0.5238, 0.9544], ["O", 0.7448, 0.3726, 0.8521], ["Si", 0.1599, 0.6501, 0.7532], ["Si", 0.3739, 0.7821, 0.7724], ["O", 0.089, 0.9263, 0.3562], ["O", 0.3596, 0.9111, 0.8023], ["O", 0.087, 0.326, 0.2002], ["Si", 0.373, 0.4118, 0.6584], ["Si", 0.3419, 0.2291, 0.2819], ["Si", 0.5762, 0.5216, 0.1062], ["Si", 0.0198, 0.0273, 0.3017], ["O", 0.9668, 0.299, 0.3799], ["Si", 0.4116, 0.6612, 0.9925], ["O", 0.372, 0.8787, 0.2374], ["O", 0.6542, 0.0349, 0.5038], ["Dy", 0.9314, 0.8243, 0.7723], ["Si", 0.9762, 0.3689, 0.2632], ["Si", 0.0999, 0.5767, 0.3433], ["O", 0.157, 0.6658, 0.2648], ["O", 0.9394, 0.9907, 0.2066], ["O", 0.6249, 0.4027, 0.0712], ["O", 0.2715, 0.2055, 0.1719], ["Dy", 0.6061, 0.2944, 0.9279], ["O", 0.5961, 0.6319, 0.7126], ["O", 0.5827, 0.1673, 0.7215], ["O", 0.7406, 0.0139, 0.7587], ["Si", 0.9664, 0.2622, 0.7073], ["O", 0.0011, 0.2341, 0.5789], ["Dy", 0.0815, 0.9584, 0.5417], ["O", 0.2209, 0.559, 0.8238], ["O", 0.6694, 0.6796, 0.3473], ["Dy", 0.2273, 0.817, 0.3138], ["O", 0.4817, 0.5089, 0.2014], ["O", 0.1075, 0.1203, 0.2676], ["O", 0.8931, 0.5325, 0.8961], ["Si", 0.5631, 0.9461, 0.5417], ["Si", 0.2903, 0.4148, 0.4256], ["Si", 0.6793, 0.7184, 0.2196], ["Dy", 0.7012, 0.2848, 0.2025], ["O", 0.4509, 0.2973, 0.25], ["O", 0.0068, 0.4967, 0.2927], ["O", 0.0433, 0.6445, 0.4465], ["O", 0.4909, 0.3497, 0.6563], ["Si", 0.309, 0.3072, 0.886], ["O", 0.0279, 0.7936, 0.6143], ["O", 0.2979, 0.5951, 0.0191], ["Si", 0.9812, 0.626, 0.9269], ["Si", 0.868, 0.0502, 0.7555], ["O", 0.598, 0.2362, 0.5075], ["O", 0.197, 0.7997, 0.4937], ["O", 0.5698, 0.04, 0.8891], ["O", 0.4389, 0.9729, 0.4959], ["Si", 0.2246, 0.9168, 0.807], ["Dy", 0.2286, 0.1856, 0.677], ["O", 0.935, 0.3861, 0.7376], ["O", 0.1743, 0.0007, 0.7174], ["O", 0.7934, 0.776, 0.1951], ["O", 0.5271, 0.6315, 0.5072], ["O", 0.2346, 0.0726, 0.5218], ["Si", 0.5258, 0.2283, 0.6159], ["O", 0.4069, 0.1664, 0.5848], ["Dy", 0.865, 0.8826, 0.0852], ["O", 0.7359, 0.6704, 0.5515], ["Si", 0.106, 0.7133, 0.54], ["O", 0.2907, 0.3801, 0.5572], ["O", 0.6009, 0.8296, 0.4959], ["Si", 0.499, 0.4165, 0.2975], ["O", 0.9361, 0.7451, 0.9636], ["O", 0.4154, 0.4513, 0.3983], ["O", 0.1609, 0.9282, 0.9182], ["O", 0.2623, 0.183, 0.8626], ["O", 0.0385, 0.6689, 0.8044], ["Si", 0.6882, 0.1531, 0.4489], ["O", 0.4185, 0.7743, 0.0584], ["O", 0.868, 0.1826, 0.7487], ["Si", 0.6137, 0.0325, 0.0211], ["O", 0.6695, 0.6077, 0.1446], ["Si", 0.728, 0.6475, 0.6833], ["O", 0.5133, 0.5779, 0.0014], ["O", 0.7878, 0.5323, 0.7076], ["O", 0.5542, 0.955, 0.6768], ["O", 0.8652, 0.348, 0.1981], ["O", 0.723, 0.9605, 0.0274], ["Si", 0.3619, 0.0806, 0.483], ["Si", 0.6109, 0.0396, 0.7634], ["Si", 0.4896, 0.6339, 0.6338], ["Si", 0.4692, 0.8618, 0.1498], ["O", 0.412, 0.6979, 0.8627], ["Dy", 0.0924, 0.0971, 0.9056], ["O", 0.4224, 0.7497, 0.6557], ["O", 0.2993, 0.3524, 0.7537], ["O", 0.2626, 0.302, 0.3625], ["O", 0.6357, 0.1631, 0.0519], ["O", 0.6256, 0.3968, 0.3182], ["O", 0.0773, 0.2223, 0.768], ["Si", 0.136, 0.2064, 0.17], ["Si", 0.9336, 0.205, 0.4646], ["O", 0.9304, 0.0002, 0.8652], ["O", 0.8065, 0.1944, 0.4994], ["Si", 0.8349, 0.4525, 0.803], ["O", 0.1616, 0.6236, 0.6255], ["O", 0.1988, 0.5051, 0.4027]]}, "structure_after_r2scan": {"lattice_angstrom": [[12.125, -0.218, 0.129], [-0.218, 11.935, -0.258], [0.129, -0.258, 12.238]], "sites_fractional": [["O", 0.1019, 0.1347, 0.0591], ["O", 0.3866, 0.1184, 0.3575], ["O", 0.5131, 0.9772, 0.0864], ["O", 0.0758, 0.5642, 0.9866], ["O", 0.6908, 0.1645, 0.3217], ["O", 0.9794, 0.0721, 0.427], ["O", 0.9375, 0.9843, 0.6574], ["Si", 0.6373, 0.7036, 0.4741], ["O", 0.3985, 0.5479, 0.674], ["O", 0.7954, 0.7532, 0.7507], ["O", 0.4296, 0.3127, 0.9221], ["O", 0.5777, 0.8195, 0.217], ["O", 0.2221, 0.3908, 0.9535], ["O", 0.2308, 0.769, 0.7637], ["Si", 0.1989, 0.5238, 0.9515], ["O", 0.7356, 0.3716, 0.8422], ["Si", 0.1578, 0.6435, 0.7515], ["Si", 0.3733, 0.7879, 0.7822], ["O", 0.087, 0.9112, 0.3559], ["O", 0.3501, 0.918, 0.8168], ["O", 0.0928, 0.3073, 0.1967], ["Si", 0.3752, 0.4161, 0.6621], ["Si", 0.3499, 0.2209, 0.2836], ["Si", 0.5659, 0.5225, 0.1019], ["Si", 0.0248, 0.0153, 0.3054], ["O", 0.9685, 0.2867, 0.3733], ["Si", 0.4095, 0.6597, 0.994], ["O", 0.3712, 0.8884, 0.239], ["O", 0.6414, 0.0425, 0.4992], ["Dy", 0.9463, 0.8324, 0.782], ["Si", 0.9817, 0.3535, 0.2584], ["Si", 0.1056, 0.5654, 0.3474], ["O", 0.1707, 0.6515, 0.2709], ["O", 0.9402, 0.9856, 0.2122], ["O", 0.6225, 0.4051, 0.0695], ["O", 0.2823, 0.1937, 0.1731], ["Dy", 0.6023, 0.2888, 0.9279], ["O", 0.601, 0.6418, 0.7169], ["O", 0.5811, 0.1781, 0.7237], ["O", 0.7336, 0.0163, 0.7422], ["Si", 0.9668, 0.268, 0.7025], ["O", 0.0072, 0.2389, 0.5748], ["Dy", 0.0827, 0.9532, 0.5405], ["O", 0.216, 0.5551, 0.8218], ["O", 0.6633, 0.6814, 0.3483], ["Dy", 0.2326, 0.8117, 0.3187], ["O", 0.4729, 0.507, 0.1994], ["O", 0.1195, 0.1052, 0.271], ["O", 0.8816, 0.5363, 0.8956], ["Si", 0.5545, 0.9484, 0.5413], ["Si", 0.2918, 0.4101, 0.4303], ["Si", 0.6727, 0.7274, 0.2249], ["Dy", 0.6995, 0.2911, 0.2022], ["O", 0.459, 0.2946, 0.2535], ["O", 0.0133, 0.4842, 0.2906], ["O", 0.0446, 0.6373, 0.4482], ["O", 0.4941, 0.3601, 0.6578], ["Si", 0.3065, 0.3061, 0.885], ["O", 0.0339, 0.7898, 0.6212], ["O", 0.2885, 0.6014, 0.0172], ["Si", 0.9772, 0.6274, 0.9264], ["Si", 0.8625, 0.0517, 0.7472], ["O", 0.6106, 0.2505, 0.5143], ["O", 0.2005, 0.7964, 0.4966], ["O", 0.5763, 0.0532, 0.889], ["O", 0.4311, 0.965, 0.4937], ["Si", 0.2167, 0.9161, 0.7961], ["Dy", 0.2257, 0.1902, 0.6705], ["O", 0.9334, 0.3935, 0.734], ["O", 0.1824, 0.0012, 0.7057], ["O", 0.7911, 0.7807, 0.199], ["O", 0.5284, 0.6296, 0.5153], ["O", 0.2354, 0.0744, 0.5151], ["Si", 0.5306, 0.2366, 0.6174], ["O", 0.4132, 0.1685, 0.5811], ["Dy", 0.8608, 0.8843, 0.086], ["O", 0.7379, 0.6749, 0.5516], ["Si", 0.1088, 0.707, 0.5436], ["O", 0.2939, 0.3786, 0.5612], ["O", 0.6018, 0.8311, 0.5026], ["Si", 0.4991, 0.4231, 0.297], ["O", 0.9376, 0.7497, 0.9669], ["O", 0.4147, 0.4559, 0.3992], ["O", 0.1249, 0.9199, 0.889], ["O", 0.2547, 0.1808, 0.8545], ["O", 0.0377, 0.6657, 0.8056], ["Si", 0.6898, 0.1594, 0.4493], ["O", 0.4304, 0.7678, 0.0707], ["O", 0.8654, 0.1859, 0.7383], ["Si", 0.617, 0.0363, 0.0204], ["O", 0.6521, 0.6215, 0.1392], ["Si", 0.7335, 0.6539, 0.6829], ["O", 0.5016, 0.5668, 0.9964], ["O", 0.7856, 0.5347, 0.7033], ["O", 0.5402, 0.9654, 0.6752], ["O", 0.8713, 0.3347, 0.1925], ["O", 0.7233, 0.9625, 0.023], ["Si", 0.3646, 0.0787, 0.4802], ["Si", 0.6075, 0.0488, 0.7598], ["Si", 0.4937, 0.6409, 0.6424], ["Si", 0.4731, 0.8683, 0.1567], ["O", 0.4108, 0.7061, 0.87], ["Dy", 0.0826, 0.1021, 0.8976], ["O", 0.4304, 0.7592, 0.6671], ["O", 0.3031, 0.3527, 0.7559], ["O", 0.2681, 0.2918, 0.3663], ["O", 0.6397, 0.1688, 0.0567], ["O", 0.6269, 0.416, 0.3139], ["O", 0.0744, 0.2301, 0.7648], ["Si", 0.1468, 0.187, 0.1713], ["Si", 0.9388, 0.1992, 0.4637], ["O", 0.9166, 0.0123, 0.8607], ["O", 0.8116, 0.1867, 0.5004], ["Si", 0.8277, 0.4556, 0.7968], ["O", 0.1594, 0.6147, 0.6239], ["O", 0.1959, 0.4932, 0.411]]}, "run_times": ["r²SCAN and HSE06 on the channel's crystal in our DFT code (8 atoms): 8 s on 16 vCPUs (Intel Xeon).", "melt, quench and vibrations of the glass with PET-MAD, 6 runs (116 atoms): 1,888 to 2,020 s each on 4 vCPUs (AMD EPYC).", "r²SCAN relaxation of the glass in our DFT code, 6 runs (116 atoms): 242 to 491 s each on 16 vCPUs (AMD EPYC, Intel Xeon).", "levels of the glass in our DFT code, once with HSE06 and twice with dielectric-dependent PBE0, 6 runs (116 atoms): 271 to 498 s each on 16 vCPUs (AMD EPYC, Intel Xeon).", "melt and quench of the insulator on the channel with PET-MAD, 10 runs (296 atoms): 737 to 2,373 s each on 16 vCPUs (AMD EPYC, Intel Xeon).", "r²SCAN relaxation of the stack in our DFT code, 10 runs (392 atoms): 191 to 726 s each on 16 vCPUs (AMD EPYC, Intel Xeon)."]}